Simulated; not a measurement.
{"formula": "Ta3SBr6Cl", "space_group": "P3m1", "property": "electric field gradients and quadrupole couplings", "method": {"name": "r²SCAN+rVV10", "program": "dft", "known_error": "In our tests on 74 crystals, 83 quadrupole couplings of various elements lay typically 10% from the measured ones, and within 25% four times in five, though small ones can be far off."}, "notes": ["The gradients are for atoms at rest. Vzz is the tensor's principal value of largest size. A coupling is the size of eQVzz/h, for the isotope's tabulated quadrupole moment Q (Stone, IAEA, INDC(NDS)-0833, 2021). A site's number counts its element's sites in the structure's order.", "Spin–orbit coupling is left out, which can move the gradients at and beside Ta. In our tests it moved some heavy elements' by next to nothing, and Bi's in Bi₂Se₃ by over half."], "caution": "Some of these results are doubtful; see the notes after them.", "structure": {"cell": {"a": 7.02, "c": 6.347}, "sites": [["Ta", "3d", 0.1352, 0.8648, 0], ["S", "1a", 0, 0, 0.273], ["Br", "3d", 0.5021, 0.4979, 0.2278], ["Br", "3d", 0.8299, 0.1701, 0.7319], ["Cl", "1b", "1/3", "2/3", 0.8056]], "relaxed_in": "r²SCAN+rVV10", "starting_structure": "a calculated one, made by putting other elements into a structure from the Materials Project or the Crystallography Open Database and relaxing it with the learned potential PET-OMat"}, "values": {"sites": {"Ta": {"Vzz_1e21_V_per_m2": -20.6, "asymmetry": 0.01, "isotope": "181Ta", "quadrupole_coupling_size_MHz": 1579, "highest_NQR_line_MHz": 338}, "S": {"Vzz_1e21_V_per_m2": -1.14, "asymmetry": 0.0, "isotope": "33S", "quadrupole_coupling_size_MHz": 1.91, "highest_NQR_line_MHz": 0.956}, "Br1": {"Vzz_1e21_V_per_m2": -19.2, "asymmetry": 0.93, "isotope": "79Br", "quadrupole_coupling_size_MHz": 144, "highest_NQR_line_MHz": 81.5}, "Br2": {"Vzz_1e21_V_per_m2": -14.7, "asymmetry": 0.61, "isotope": "79Br", "quadrupole_coupling_size_MHz": 110, "highest_NQR_line_MHz": 58.3}, "Cl": {"Vzz_1e21_V_per_m2": -6.36, "asymmetry": 0.0, "Vzz_axis": "along c", "isotope": "35Cl", "quadrupole_coupling_size_MHz": 12.6, "highest_NQR_line_MHz": 6.28}}}, "ground_state": {"method": "r²SCAN+rVV10", "program": "dft", "energy_above_hull_meV_per_atom": 9, "magnetic_order": "none"}, "notes_on_the_results": {"notes": ["By Löwdin's projections, Cl's p orbital along the axis of Vzz holds 1.88 electrons, and the two across it 1.78 each on average. These counts move charge from anions to cations, so they compare only between sites with like neighbours, and to about 0.03 electron. In our tests an imbalance of under 0.2 electron followed the gradient poorly.", "Where the asymmetry is near 1, Vzz's sign and axis say little.", "The remaining notes are on the crystal's structure and ground state.", "At its size, the gap in r²SCAN+rVV10 is typically 20 to 40% too narrow, by our tests, and can be under half the real one."]}, "run_times": {"this_property": ["r²SCAN+rVV10 single point with electric field gradients (11 atoms, 162 k-points): 20 s on 4 vCPUs (Intel Xeon).", "r²SCAN+rVV10 single point (11 atoms, 162 k-points): 37 s on 4 vCPUs (Intel Xeon).", "Together these used 3.8 vCPU-minutes."]}}